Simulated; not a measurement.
{"formula": "Pb4HgBr8", "space_group": "C2/m", "property": "spin–orbit splittings at the band edges", "method": {"name": "r²SCAN with spin–orbit coupling", "program": "dft", "known_error": "In our tests on 11 semiconductors with no atom heavier than tellurium, r²SCAN's split-off energies were typically 5% under the measured ones (in Carrier and Wei, arXiv:cond-mat/0403409), while its gaps are usually too narrow, and its spin splittings have had only one test against measurement (Sakano et al., arXiv:1205.3005)."}, "notes": ["The bands, and so the gap, were made self-consistent with spin–orbit coupling, with no atom moved.", "The crystal has an inversion, which with time reversal keeps every level twofold, so no band's spins are split.", "Coordinates of k are in the reciprocal axes of the conventional cell.", "The remaining notes are on the crystal's structure and ground state.", "Without spin–orbit coupling, the gap in r²SCAN+rVV10 of a halide of Tl or Pb is typically about 10% too narrow.", "With spin–orbit coupling a gap in r²SCAN+rVV10 is usually too narrow, so it needn't be nearer the real one than the gap without."], "caution": "The crystal's structure or ground state is in some doubt; see the notes after the results.", "structure": {"cell": {"a": 23.296, "b": 4.452, "c": 14.242, "beta": 139.94}, "sites": [["Pb", "4i", 0.1454, 0, 0.4584], ["Pb", "4i", 0.3746, 0, 0.2058], ["Hg", "2a", 0, 0, 0], ["Br", "4i", 0.0482, 0, 0.8185], ["Br", "4i", 0.2503, 0, 0.8848], ["Br", "4i", 0.3521, 0, 0.6803], ["Br", "4i", 0.4065, 0, 0.4679]], "relaxed_in": "r²SCAN+rVV10", "starting_structure": "a calculated one from the Alexandria database"}, "values": {"r²SCAN_gap_without_the_coupling_eV": 2.13, "r²SCAN_gap_with_the_coupling_eV": 1.68, "valence_top_at": "near k = (0.06, 0.48, −0.06)", "conduction_bottom_at": "Γ", "valence_spin_splitting_meV": 0, "valence_spin_splitting_coefficient_α_eV_Å": 0, "conduction_spin_splitting_meV": 0, "conduction_spin_splitting_coefficient_α_eV_Å": 0}, "ground_state": {"method": "r²SCAN+rVV10", "program": "dft", "energy_above_hull_meV_per_atom": 73, "magnetic_order": "none"}, "notes_on_the_results": {"notes": ["Without the coupling, neither edge is a threefold level that lies clear of the other bands, so no split-off energy is given.", "The remaining notes are on the crystal's structure and ground state.", "The crystal's relaxation moved far from the starting structure."]}, "run_times": {"this_property": ["r²SCAN single point, 2 runs (13 atoms): 13 s (20 k-points) and 21 s (80 k-points) on 4 vCPUs (Intel Xeon).", "r²SCAN single point with band energies, 2 runs (13 atoms, 20 k-points): 5 s (bands at 33 k-points) and 11 s (bands at 62 k-points) on 16 vCPUs.", "r²SCAN single point with band energies (13 atoms, 20 k-points, bands at 15 k-points): 18 s on 4 vCPUs (Intel Xeon).", "r²SCAN+SOC single point with band energies (13 atoms, 20 k-points, with a search for the band edges over many further k-points): 30 s on 16 vCPUs (Intel Xeon).", "Together these used 16 vCPU-minutes."]}}